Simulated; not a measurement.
{"formula": "CaNpVO6", "space_group": "C2/c", "property": "relaxed structure and formation energy", "method": {"name": "r²SCAN", "program": "dft", "known_error": "On compounds of Pa to Cm in our tests, with or without rVV10, it missed over 50 measured formation enthalpies by 0.07 to 0.08 eV per atom and 147 volumes by 2.2% on average."}, "notes": ["A learned potential took the relaxation's first steps, and DFT finished it. No distortion of lower symmetry was looked for, except any that an order of spins or orbitals brings, so the crystal may be unstable against one.", "The values with spin–orbit coupling rest on a further run, with no atom moved and the spins started along c. All the others leave it out. With Pa to Cm we haven't tested the coupling's effect on the formation energy against measurement, and it can differ much between functionals and between programs.", "The hull is built from a list of measured and predicted phases of these elements, in the same method. Most of those were relaxed by a learned potential and then loosely by DFT, which in a few left the potential's cell as it was.", "In our tests the cohesive energies of 22 transition metals missed by 0.4 eV per atom on average, and a compound carries its elements' errors in proportion.", "In our tests the cohesive energies of Th to Cm missed by up to 1 eV per atom.", "A label such as O1 counts that element's sites, in the structure's order.", "The formation energy is relative to fcc Ca, α-Np, bcc V and O₂ molecules.", "Our list of phases has no other structure of this formula, so none was compared.", "A partly filled 5f shell has several states in r²SCAN, and a calculation can end in one that is up to 0.1 eV per atom above the lowest, with another gap and another ranking of the magnetic orders. An order of the 5f electrons can distort a crystal far more here than it really does: in our tests it strained a cubic one by 3.5%.", "The moments on neptunium are the spins alone, without the orbital moment, which opposes the spin and is usually as large or larger. The real moments on neptunium, and their order, may be quite different, or they may vanish.", "Neptunium has no stable isotope, so this crystal is radioactive.", "Its gap is called direct or indirect in the zone of the magnetic cell, which is twice as large as the crystal's primitive cell and folds its bands. r²SCAN puts the filled 5f levels of neptunium too high and the empty ones too low, so the real gap may be much wider than r²SCAN's, as it was by 1.5 to 2 eV in our tests of three dioxides.", "With spin–orbit coupling a gap in r²SCAN is usually too narrow, so it needn't be nearer the real one than the gap without.", "r²SCAN can choose the wrong magnetic order, or give one to a crystal that really has none."], "caution": "Some of these results are doubtful; see the notes after them.", "values": {"formation_energy_eV_per_atom": -3.065, "energy_above_hull_meV_per_atom": 67, "cohesive_energy_eV_per_atom": 6.19, "band_gap_eV": 1.53, "gap_is_direct": false, "least_direct_gap_eV": 1.55, "density_g_per_cm3": 5.29, "volume_Å3_per_atom": 14.78, "magnetic_order": "antiferromagnetic", "kind_of_order_is_decided_in_this_method": false, "net_moment_μB_per_formula_unit": 0.0, "formation_energy_with_spin_orbit_eV_per_atom": -3.071, "band_gap_with_spin_orbit_eV": 1.4, "dimensions_of_bonding": 3, "is_polar": false, "nearest_neighbours_Å": {"V–O": 1.71, "Np–O": 1.84, "Ca–O": 2.34}, "neighbours": {"Ca": "6 O (2 at 2.34, 2 at 2.44 and 2 at 2.49 Å) [CaO₆ octahedron, angles 78 to 102°; 2 more O at 3.11 Å]", "Np": "6 O (2 at 1.84, 2 at 2.39 and 2 at 2.41 Å, the nearest two 172° apart)", "V": "4 O (2 at 1.71 and 2 at 1.72 Å) [VO₄ tetrahedron, angles 99 to 123°]", "O1": "1 V at 1.72 Å, 1 Ca at 2.34 Å and 1 Np at 2.41 Å", "O2": "1 Np at 1.84 Å and 1 Ca at 2.44 Å", "O3": "1 V at 1.71 Å, 1 Np at 2.39 Å and 1 Ca at 2.49 Å"}, "shortest_distances_of_other_pairs_Å": {"Np–V": 3.13, "Ca–V": 3.31, "Ca–Np": 3.83}, "lowest_mixture_of_other_formulas": [{"formula": "Ca2V2O7", "space_group": "P-1", "share_of_atoms": 0.611, "formation_energy_eV_per_atom": -3.016, "structure_is_from": "the Materials Project"}, {"formula": "Np2O5", "space_group": "C2/c", "share_of_atoms": 0.389, "formation_energy_eV_per_atom": -3.315, "structure_is_from": "the Materials Project"}], "energy_above_that_mixture_meV_per_atom": 67}, "structure": {"cell": {"a": 4.611, "b": 11.653, "c": 9.996, "beta": 97.74}, "sites": [["Ca", "4a", 0, 0, 0], ["Np", "4e", 0, 0.3154, 0.25], ["V", "4e", 0, 0.5837, 0.25], ["O", "8f", 0.1404, 0.4886, 0.1445], ["O", "8f", 0.1757, 0.1738, 0.6207], ["O", "8f", 0.2158, 0.1533, 0.1557]], "relaxed_in": "r²SCAN", "before_relaxation": {"source": "a calculated one from the Alexandria database", "left_out_as_compressed": true, "compared_with": "the relaxed cell, which is over 3% larger"}}, "notes_on_the_results": {"notes": ["The crystal's relaxation began in space group P-31c with 18 atoms in the primitive cell, and didn't keep that symmetry.", "Through its 6 O, Ca shares corners with 6 Np and 4 V. Through its 6 O, Np shares an edge with 1 V, and corners with 6 Ca and 2 V. Through its 4 O, V shares an edge with 1 Np, and corners with 4 Ca and 2 Np.", "The magnetic order is undecided, since a start with parallel spins from this structure ends lower.", "Against the structure on which the magnetic orders were first compared, the lowest one's relaxation strains the crystal by up to 24.8% and shifts atoms by up to 0.83 Å.", "Relaxed from the crystal's structure, a start with parallel spins ends as low or lower, so the magnetic order is in doubt.", "The magnetic order is in doubt, since the runs that ranked the orders may have filled the orbitals differently.", "Its band edges weren't searched for again with spin–orbit coupling, so its gap with that may be too wide."]}, "run_times": {"relaxation_and_ground_state": ["The learned potential PET-OMat, first guess at the structure, which DFT may not use (18 atoms): 9 s on 4 vCPUs (AMD EPYC).", "r²SCAN single point, 10 runs (18 atoms): from 12 s (75 k-points, light settings) to 62 s (75 k-points, spin-polarised, light settings) on 4 vCPUs (Intel Xeon), summing to 6.8 min.", "r²SCAN single point, 48 runs (spin-polarised): from 8 s (18 atoms, 144 k-points, light settings) to 6.1 min (72 atoms, 48 k-points) on 16 vCPUs, summing to 62 min.", "r²SCAN relaxation, 13 runs (spin-polarised): from 26 s (18 atoms, 75 k-points, 2 steps) to 89 min (72 atoms, 24 k-points, 32 steps) on 16 vCPUs, summing to 3.0 h.", "r²SCAN single point with band energies, 3 runs (36 atoms, spin-polarised): from 55 s (72 k-points, bands at 72 k-points) to 1.7 min (72 k-points, bands at 41 k-points) on 16 vCPUs, summing to 3.6 min.", "r²SCAN+SOC single point with band energies (36 atoms, 12 k-points, bands at 12 k-points): 10 min on 16 vCPUs (Intel Xeon).", "Together these used 69 vCPU-hours."]}}